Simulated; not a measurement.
{"formula": "CaNiRuO6", "space_group": "C2", "property": "magnetic moments under pressure", "method": {"name": "r²SCAN+U (U = 2.4 eV on Ni), from cells of slightly less and more volume with the shape and atoms relaxed, at 0 K", "program": "dft", "known_error": "In our tests of r²SCAN on three strongly magnetic metals, the net moment's fall with pressure was within 12% of the measured one in two of them, but three times too small in YFe₂, and in 29 crystals whose d ln m/d ln V was 1 or more, another meta-GGA found no magnetic order in half, and typically differed by a factor of two in the rest."}, "notes": ["The remaining notes are on the crystal's structure and ground state.", "r²SCAN+U can choose the wrong magnetic order, or give one to a crystal that really has none."], "caution": "The crystal's structure or ground state is in some doubt; see the notes after the results.", "structure": {"cell": {"a": 4.921, "b": 8.664, "c": 5.03, "beta": 90.94}, "sites": [["Ca", "2a", 0, 0, 0], ["Ni", "2b", 0, 0.3357, 0.5], ["Ru", "2b", 0, 0.6649, 0.5], ["O", "4c", 0.1276, 0.4977, 0.2947], ["O", "4c", 0.1879, 0.8183, 0.2918], ["O", "4c", 0.1835, 0.1946, 0.2924]], "relaxed_in": "r²SCAN+U (U = 2.4 eV on Ni)", "starting_structure": "a calculated one from the Alexandria database"}, "values": {"log_moment_slope_with_log_volume": 0.08, "hydrostatic_bulk_modulus_GPa": 106}, "ground_state": {"method": "r²SCAN+U", "program": "dft", "energy_above_hull_meV_per_atom": 84, "magnetic_order": "ferromagnetic", "kind_of_order_is_decided_in_this_method": false}, "notes_on_the_results": {"notes": ["With 2% less and more volume (steps of 0.02 in ln V), and the shape and atoms relaxed, in the same magnetic order, the pressure changes by +2.22 and −2.02 GPa, which is a bulk modulus of 106 GPa. Each 1% of volume changes a by 0.18%, b by 0.16% and c by 0.67%, and the angles too.", "The integral of the spin density's size, which is 0.24 μB per atom, changes by −0.15% when squeezed and by +0.17% when stretched, so d ln m/d ln V is 0.08. The net moment doesn't change.", "The remaining notes are on the crystal's structure and ground state.", "The magnetic order is undecided, since the lowest states are too close to rank with confidence.", "The crystal comes out as a metal with its U, which suits insulators: a U favours moments, and an order of charges or orbitals that would open a gap can be missed.", "The ground state leaves out spin–orbit coupling, which is strong on Ru, and can change or remove the moments, and with them the order and any gap."]}, "run_times": {"this_property": ["r²SCAN+U relaxation in a fixed cell, 7 runs (9 atoms, 800 k-points, spin-polarised): from 34 s (1 step) to 81 s (6 steps) on 16 vCPUs (AMD EPYC), summing to 7.4 min."]}}